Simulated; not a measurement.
{"formula": "BaSn2O3", "space_group": "C2/c", "property": "surface energy and band edges", "of": {"face": "(0 1 0)", "termination": "Ba, with O at 1.25 Å beneath it as cut"}, "method": {"name": "r²SCAN on a slab, with HSE06 for the band edges that are marked so", "program": "dft", "known_error": "In our tests on ten faces, ionisation energies were on average 0.4 eV off in HSE06 and 0.8 in r²SCAN, and up to 1.1 and 1.7 too low (MgO), and seven faces' affinities 0.3 and 0.4 eV off on average, and up to 0.9 and 1.2; the surface energy is untested."}, "notes": ["The cut breaks 8.6 Ba–O (2.64 Å) bonds per nm², for the two new faces together.", "The slab is bare and stoichiometric. A learned potential (PET-OMat) chose its cut and starting positions, from which r²SCAN relaxed it, with its middle held. A reconstruction may have been missed.", "The values leave out spin–orbit coupling.", "The remaining notes are on the crystal's structure and ground state.", "The gap in r²SCAN is typically 20 to 30% too narrow, by our tests."], "values": {"surface_energy_J_per_m2": 0.65, "ionisation_energy_eV": 1.98, "electron_affinity_eV": 0.6, "ionisation_energy_hse06_eV": 2.13, "electron_affinity_hse06_eV": 0.4, "tensile_surface_stress_averaged_over_directions_N_per_m": 0.2, "outer_atoms_move_out_from_slab_middle_A": {"Ba": -0.25}}, "structure": {"cell": {"a": 5.69, "b": 10.82, "c": 8.152, "beta": 90.81}, "sites": [["Ba", "4e", 0, 0.0125, 0.25], ["Sn", "8f", 0.0063, 0.3238, 0.5066], ["O", "4e", 0, 0.6285, 0.25], ["O", "8f", 0.1341, 0.1418, 0.5189]], "relaxed_in": "r²SCAN", "starting_structure": "a calculated one from the Open Quantum Materials Database", "slab": {"atoms": 36, "thickness_A": 16.2, "surface_cell": {"a": 5.69, "b": 8.15, "gamma": 89.2}}}, "ground_state": {"method": "r²SCAN", "program": "dft", "energy_above_hull_meV_per_atom": 83, "magnetic_order": "none"}, "notes_on_the_results": {"notes": ["Another cut of this face gives 0.76 J/m²."]}, "run_times": {"this_property": ["The learned potential PET-OMat, first guess at the structure, which DFT may not use (12 atoms): 9 s on 4 vCPUs (AMD EPYC).", "The learned potential PET-OMat, screening and relaxations of candidate slabs, 3 runs (at most 128 atoms): from 74 s (1 face) to 5.4 min (12 faces) on 16 vCPUs (AMD EPYC), summing to 8.0 min.", "r²SCAN relaxation in a fixed cell, 8 runs (6 k-points, cell with vacuum): from 11 s (36 atoms, 5 steps) to 29 s (60 atoms, 5 steps) on 16 vCPUs (AMD EPYC), summing to 2.6 min.", "r²SCAN single point, 6 runs (cell with vacuum): from 14 s (36 atoms, 12 k-points) to 34 s (60 atoms, 8 k-points) on 16 vCPUs (AMD EPYC), summing to 2.0 min.", "r²SCAN single point, 9 runs: from 8 s (12 atoms, 48 k-points) to 31 s (36 atoms, 4 k-points, cell with vacuum) on 4 vCPUs (AMD EPYC), summing to 3.0 min.", "r²SCAN single point with band energies, 4 runs (cell with vacuum): from 26 s (36 atoms, 12 k-points, bands at 29 k-points) to 65 s (60 atoms, 8 k-points, bands at 17 k-points) on 16 vCPUs (AMD EPYC), summing to 2.9 min.", "r²SCAN single point with band energies, 2 runs (12 atoms, bands at 1 k-point): 6 s (24 k-points) and 11 s (75 k-points) on 4 vCPUs (AMD EPYC).", "HSE06 single point with band energies (12 atoms, 75 k-points, bands at 5 k-points): 28 s on 16 vCPUs (AMD EPYC).", "HSE06 single point, 4 runs (cell with vacuum): from 3.3 min (24 atoms, 6 k-points) to 11 min (36 atoms, 4 k-points) on 16 vCPUs (AMD EPYC), summing to 27 min.", "Together these used 12 vCPU-hours.", "These runs were for 4 cuts of its faces together."]}}